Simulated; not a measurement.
{"formula": "TaIrSi", "space_group": "P2_1/m", "property": "electric field gradients and quadrupole couplings", "method": {"name": "r²SCAN", "program": "dft", "known_error": "These runs use's own PAW data, which differ from the ground state's."}, "notes": ["The gradients are for atoms at rest. Vzz is the tensor's principal value of largest size. A coupling is the size of eQVzz/h, for the isotope's tabulated quadrupole moment Q (Stone, IAEA, INDC(NDS)-0833, 2021). A site's number counts its element's sites in the structure's order.", "Spin–orbit coupling is left out, which can move the gradients at and beside Ta and Ir. In our tests it moved some heavy elements' by next to nothing, and Bi's in Bi₂Se₃ by over half."], "caution": "Some of these results are doubtful; see the notes after them.", "structure": {"cell": {"a": 6.389, "b": 3.793, "c": 10.939, "beta": 90.59}, "sites": [["Ta", "2e", 0.0183, 0.25, 0.2094], ["Ta", "2e", 0.5293, 0.25, 0.1155], ["Ta", "2e", 0.6496, 0.25, 0.4236], ["Ir", "2e", 0.0176, 0.25, 0.593], ["Ir", "2e", 0.1459, 0.25, 0.9577], ["Ir", "2e", 0.6351, 0.25, 0.7076], ["Si", "2e", 0.2373, 0.25, 0.4158], ["Si", "2e", 0.2731, 0.25, 0.7506], ["Si", "2e", 0.7626, 0.25, 0.9153]], "relaxed_in": "r²SCAN", "starting_structure": "a calculated one from the Alexandria database"}, "values": {"sites": {"Ta1": {"Vzz_1e21_V_per_m2": -12.3, "asymmetry": 0.01, "isotope": "181Ta", "quadrupole_coupling_size_MHz": 941, "highest_NQR_line_MHz": 202}, "Ta2": {"Vzz_1e21_V_per_m2": -6.81, "asymmetry": 0.96, "isotope": "181Ta", "quadrupole_coupling_size_MHz": 522, "highest_NQR_line_MHz": 101}, "Ta3": {"Vzz_1e21_V_per_m2": -11.9, "asymmetry": 0.29, "isotope": "181Ta", "quadrupole_coupling_size_MHz": 910, "highest_NQR_line_MHz": 193}, "Ir1": {"Vzz_1e21_V_per_m2": 6.35, "asymmetry": 0.15, "Vzz_axis": "at 22° to its shortest bond (to Si)", "isotope": "191Ir", "quadrupole_coupling_size_MHz": 125, "highest_NQR_line_MHz": 62.9}, "Ir2": {"Vzz_1e21_V_per_m2": 5.19, "asymmetry": 0.46, "Vzz_axis": "at 41° to its shortest bond (to Si)", "isotope": "191Ir", "quadrupole_coupling_size_MHz": 102, "highest_NQR_line_MHz": 53.0}, "Ir3": {"Vzz_1e21_V_per_m2": 4.37, "asymmetry": 0.3, "Vzz_axis": "along c", "isotope": "191Ir", "quadrupole_coupling_size_MHz": 86.3, "highest_NQR_line_MHz": 43.8}, "Si1": {"Vzz_1e21_V_per_m2": 0.48, "asymmetry": 0.68}, "Si2": {"Vzz_1e21_V_per_m2": -1.16, "asymmetry": 0.59}, "Si3": {"Vzz_1e21_V_per_m2": 0.82, "asymmetry": 0.84}}}, "ground_state": {"method": "r²SCAN", "program": "dft", "energy_above_hull_meV_per_atom": 47, "magnetic_order": "none"}, "notes_on_the_results": {"notes": ["At Ir3, a coarser mesh of k-points changes the gradient by 5%.", "By Löwdin's projections in the DFT code, Ir1's d orbitals hold 8.05 electrons, and dxy + dx²−y² − (dxz + dyz)/2 − dz² is +0.06, with z along the axis of Vzz; Ir2's d orbitals hold 8.03 electrons, and dxy + dx²−y² − (dxz + dyz)/2 − dz² is 0.00, with z along the axis of Vzz; Ir3's d orbitals hold 8.04 electrons, and dxy + dx²−y² − (dxz + dyz)/2 − dz² is +0.07, with z along the axis of Vzz. These counts move charge from anions to cations, so they compare only between sites with like neighbours, and to about 0.03 electron. A positive imbalance makes Vzz more positive, but uneven p orbitals, which aren't counted, often outweigh it.", "The gradient at Ir1, Ir2 and Ir3 is less sure than the known error says.", "At Ta1, Ta2, Ta3, Si1, Si2 and Si3, a coarser mesh of k-points may change the gradient by up to a quarter, or by 0.04 × 10²¹ V/m² where it is small.", "Where the asymmetry is near 1, Vzz's sign and axis say little.", "The remaining notes are on the crystal's structure and ground state.", "The crystal lies 47 meV per atom above another structure of this formula, a measured one (COD 7222613) in space group Pnma."]}, "run_times": {"this_property": ["r²SCAN single point with electric field gradients (18 atoms, 672 k-points): 53 s on 16 vCPUs (Intel Xeon).", "r²SCAN single point with electric field gradients on a coarser k-mesh as a check (18 atoms, 336 k-points): 3.2 min on 4 vCPUs (Intel Xeon).", "r²SCAN single point (18 atoms, 336 k-points): 19 s on 16 vCPUs (AMD EPYC).", "Together these used 32 vCPU-minutes."]}}